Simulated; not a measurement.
{"formula": "Sr3Ga3Al", "space_group": "C2/m", "property": "optical response and colour of a metal", "method": {"name": "r²SCAN", "program": "dft", "known_error": "In our tests on 21 metals, its reflectance near 633 nm missed the measured one by 4 percentage points in the median, but by 19 to 28 in copper, TiN and AuAl₂, and in an earlier test by 38 in VN."}, "notes": ["The spectrum is that of independent particles, without local fields or spin–orbit coupling. The free electrons' damping isn't calculated, but taken as 0.1 eV. The transitions between bands are smeared by 0.1 eV, and their lifetimes, which would smooth peaks and dips, are left out.", "A reflectance is a flat surface's at normal incidence, and the colour is that of its mirror reflection in daylight. They and ε are means over polarisations. The film is free-standing and has that mean ε, and the sunlight is AM1.5G. The sphere is far smaller than the wavelength, and a value for a range is a mean over photon energy. The dip is the lowest clear local minimum from 390 to 750 nm, and its place is only rough.", "The lowest plasmon is taken as the first energy at which ε₁ rises through zero with an ε₂ under 2, or under 5 if that zero is sharp. The strongest peak of energy loss can lie far higher. Over 8 eV ε₁ often grazes zero, so the plasmon can be many eV wide, and another zero could have counted. Its energy hasn't been tested against measurement."], "values": {"unscreened_plasma_energy_of_free_electrons_eV": 2.12, "least_unscreened_plasma_energy_over_polarisations_eV": 1.67, "polarisation_of_plasmon_and_onset": "in the direction in which the crystal conducts best", "lowest_plasmon_eV": 11.57, "interband_onset_eV": null, "reflectance_percent": {"450 nm": 54, "550 nm": 50, "633 nm": 50, "650 nm": 51}, "permittivity_at_633_nm": {"ε1": 0.23, "ε2": 18}, "dip_in_reflectance": {"wavelength_nm": 580, "reflectance_percent": 49}, "interband_ε2": {"0.5 eV": 46, "0.75 eV": 22, "1 eV": 17, "1.25 eV": 23, "1.5 eV": 20, "2 eV": 17, "3 eV": 12, "5 eV": 4.5}, "colour_CIELAB": {"L*": 76, "a*": 1, "b*": -3, "C*": 3}, "sunlight_absorbed_by_an_opaque_piece_percent": 47, "daylight_through_a_10_nm_film_percent": 27, "width_of_hyperbolic_range_eV": 0.0, "absorption_of_a_small_sphere_in_water_um2_per_um3": {"400 to 700 nm": 17, "700 to 1350 nm": 6.0}, "mean_interband_ε2_from_800_to_2500_nm": 24}, "structure": {"cell": {"a": 11.397, "b": 4.762, "c": 15.466, "beta": 111.15}, "sites": [["Sr", "4i", 0.0333, 0, 0.3838], ["Sr", "4i", 0.1058, 0, 0.9215], ["Sr", "4i", 0.2501, 0, 0.2306], ["Ga", "4i", 0.3651, 0, 0.4647], ["Ga", "4i", 0.405, 0, 0.9234], ["Ga", "4i", 0.4471, 0, 0.7683], ["Al", "4i", 0.2598, 0, 0.6016]], "relaxed_in": "r²SCAN", "starting_structure": "a calculated one from the Alexandria database"}, "ground_state": {"method": "r²SCAN", "program": "dft", "energy_above_hull_meV_per_atom": 27, "magnetic_order": "none"}, "notes_on_the_results": {"notes": ["The free electrons' plasma energy is 2.12 eV (2.7 along b, 1.9 at 41° from a and 1.7 at 20° from c). The plasmon is given for light polarised in the direction in which the crystal conducts best. That polarisation's ε₁ first rises through zero at 0.97 eV, but with an ε₂ of 14 that is too damped to count as a plasmon. The lowest zero that is sharp, or has little loss, is the plasmon at 11.57 eV.", "Up to 8 eV, the mean ε₂ of the transitions between bands has a local peak of 23 at 1.3 eV. For light polarised in the direction in which the crystal conducts best, the ε₂ of the transitions between bands is already over 1 at 0.3 eV, the lowest energy that is looked at, so no onset is given. A clear window, in which it stays under 1 just above the plasmon, is looked for only where the plasmon lies under 5 eV.", "At 633 nm, by axis, ε is −3.6 + 23i nearly perpendicular to the bc plane, 0.32 + 18i at 9° from c and 4.0 + 12i along b. Depending on the polarisation, the reflectance runs from 41 to 59%, a contrast of 18 points.", "The absorption of a small sphere of it in water has no strong, clear peak between 0.5 and 5 eV, but rises to 112 μm² per μm³ by 5 eV. The sphere's plasmon needs ε₁ near −3.5 and a small ε₂.", "From 1.33 eV to 2.61 eV, ε₁ is negative for one polarisation and positive for another, and that is the widest of several such stretches. But to count as hyperbolic it has to be larger in size than ε₂ in both, and no such range is 0.05 eV wide. Within that stretch it comes nearest at 2.00 eV, where ε is −3.8 + 22i perpendicular to the bc plane and 4.3 + 12i along b."]}, "run_times": {"this_property": ["r²SCAN single point with independent-particle optics (14 atoms, 144 k-points, 210 bands, k·p interpolation between the k-points): 86 s on 16 vCPUs (AMD EPYC)."]}}